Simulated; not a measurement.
{"formula": "NiAl2O4", "space_group": "Cm", "property": "band gap", "method": {"name": "HSE06, without phonons or spin–orbit coupling", "program": "dft", "known_error": "In our tests on 44 magnetic insulators of 3d metals, HSE06 missed the measured gap, mostly an edge of absorption, by 0.7 eV on average, and was usually too wide."}, "notes": ["Whether the gap is direct is judged in the zone of the magnetic cell, which is twice as large as the crystal's primitive cell and folds its bands.", "Excitations within a partly filled d shell can absorb light far below this gap.", "The remaining notes are on the crystal's structure and ground state.", "r²SCAN+U can choose the wrong magnetic order, or give one to a crystal that really has none."], "caution": "The crystal's structure or ground state is in some doubt; see the notes after the results.", "values": {"band_gap_eV": 3.99, "gap_type": "indirect, but nearly direct", "least_direct_gap_eV": 4.0, "sizes_of_the_largest_moments_within_atomic_spheres_μB": {"Ni": 1.69}}, "measured": ["Measured on NiAl2O4 (spinel, Fd-3m): optical gap 3.34 eV (ceramic, 298 K, UV-Vis absorption)."], "structure": {"cell": {"a": 9.906, "b": 5.709, "c": 18.808, "beta": 100.23}, "sites": [["Ni", "2a", 0, 0, 0], ["Ni", "2a", 0.0315, 0, 0.5958], ["Ni", "2a", 0.1212, 0, 0.875], ["Ni", "2a", 0.244, 0, 0.7508], ["Ni", "2a", 0.2861, 0, 0.3407], ["Ni", "2a", 0.4993, 0, 0.4992], ["Ni", "2a", 0.7543, 0, 0.2489], ["Ni", "2a", 0.8789, 0, 0.1252], ["Al", "2a", 0.2293, 0, 0.1585], ["Al", "2a", 0.3731, 0, 0.6221], ["Al", "2a", 0.4717, 0, 0.9083], ["Al", "2a", 0.5278, 0, 0.0907], ["Al", "2a", 0.6295, 0, 0.3719], ["Al", "2a", 0.721, 0, 0.6543], ["Al", "2a", 0.771, 0, 0.8438], ["Al", "2a", 0.9787, 0, 0.4047], ["Al", "4b", 0.0069, 0.2518, 0.2491], ["Al", "4b", 0.2499, 0.2502, 0.0004], ["Al", "4b", 0.2534, 0.2458, 0.4991], ["Al", "4b", 0.495, 0.2519, 0.7513], ["O", "2a", 0.0487, 0, 0.7005], ["O", "2a", 0.0688, 0, 0.1929], ["O", "2a", 0.1957, 0, 0.0594], ["O", "2a", 0.2032, 0, 0.5576], ["O", "2a", 0.3064, 0, 0.445], ["O", "2a", 0.3096, 0, 0.9415], ["O", "2a", 0.4404, 0, 0.8088], ["O", "2a", 0.4628, 0, 0.3071], ["O", "2a", 0.5513, 0, 0.6875], ["O", "2a", 0.5606, 0, 0.1871], ["O", "2a", 0.6899, 0, 0.0572], ["O", "2a", 0.696, 0, 0.5569], ["O", "2a", 0.804, 0, 0.9412], ["O", "2a", 0.8102, 0, 0.4383], ["O", "2a", 0.9289, 0, 0.8085], ["O", "2a", 0.9503, 0, 0.3077], ["O", "4b", 0.0731, 0.2528, 0.9411], ["O", "4b", 0.0775, 0.2598, 0.436], ["O", "4b", 0.1752, 0.2708, 0.3107], ["O", "4b", 0.1713, 0.255, 0.809], ["O", "4b", 0.3196, 0.2393, 0.6862], ["O", "4b", 0.3302, 0.2464, 0.1914], ["O", "4b", 0.4212, 0.2314, 0.5618], ["O", "4b", 0.4263, 0.2475, 0.0576]], "relaxed_in": "r²SCAN+U (U = 2.4 eV on Ni)", "starting_structure": "a calculated one from the Materials Project"}, "ground_state": {"method": "r²SCAN+U", "program": "dft", "energy_above_hull_meV_per_atom": 36, "band_gap_eV": 2.87, "magnetic_order": "antiferromagnetic"}, "notes_on_the_results": {"notes": ["The remaining notes are on the crystal's structure and ground state.", "The crystal lies 36 meV per atom above another structure of this formula, one from OQMD in space group P4_122."]}, "run_times": {"this_property": ["HSE06 single point with band energies (112 atoms, 6 k-points, bands at 2 k-points, spin-polarised): 3.7 min on 32 vCPUs (AMD EPYC)."]}}